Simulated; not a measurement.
{"formula": "TiRh5Al4", "space_group": "P4/mmm", "property": "Bader charges", "method": {"name": "r²SCAN, with Bader's analysis of the density", "program": "our DFT code", "known_error": "In our tests on over 100 crystals, our DFT code's and VASP's mean charges of an element differed by 0.01 e in the median, and by about 0.3 e at most, in perchlorates, where our DFT code's match a calculation with all the electrons."}, "notes": ["Sites are numbered by element in the order of the structure's list, and are given only where an element's atoms differ by 0.05 e or more.", "A Bader charge is not an oxidation state: in a salt it's usually smaller, and in an alloy it also counts how the atoms share the space.", "Our own script averages the atoms' charges, and gives any maximum of the density on a bond between two like atoms of a non-metal or metalloid to those atoms.", "Electrons between the atoms, as in an electride, count as an atom's unless the density has a maximum there."], "values": {"mean_charges_e": {"Ti": 1.47, "Rh": -1.96, "Al": 2.08}, "charges_of_unlike_sites_e": {"Rh1": -2.07, "Rh2": -1.77, "Rh3": -2.08, "Al1": 2.04, "Al2": 2.11}, "mean_basin_volumes_Å3": {"Ti": 9.7, "Rh": 21.1, "Al": 5.0}}, "structure": {"cell": {"a": 2.938, "c": 15.675}, "sites": [["Ti", "1a", 0, 0, 0], ["Rh", "1d", 0.5, 0.5, 0.5], ["Rh", "2h", 0.5, 0.5, 0.1115], ["Rh", "2h", 0.5, 0.5, 0.3079], ["Al", "2g", 0, 0, 0.2081], ["Al", "2g", 0, 0, 0.403]], "relaxed_in": "r²SCAN", "starting_structure": "a calculated one from the Alexandria database"}, "ground_state": {"method": "r²SCAN", "program": "our DFT code", "energy_above_hull_meV_per_atom": 33, "magnetic_order": "none"}, "run_times": {"this_property": ["Our DFT code, r²SCAN single point with Bader charges (10 atoms, 676 k-points): 25 s on 4 vCPUs (AMD EPYC)."]}}